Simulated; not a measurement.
{"formula": "CdZn4S5", "space_group": "P3m1", "property": "point defect", "of": {"defect": "Pm on Cd's site", "site": ["Cd", "1a", 0, 0, 0]}, "method": {"name": "HSE06 supercell at one k-point, with the atoms held where r²SCAN left them after a search in PBEsol, and corrected for its size, with the 4f electrons of Pm held in the core, as many as Pm³⁺ has", "program": "VASP 6.6.1, with our DFT code for the band gap and the permittivities, and pydefect 0.10.1 for the correction", "known_error": "This sort of defect wasn't checked systematically, but donors' levels deeper than 0.1 eV were 0.3 eV from measured ones on average, and anion vacancies' 0.5 eV; any level at which the 4f shell of Pm gains or loses an electron is missing, and so is any charge that needs one."}, "notes": ["Charges from +1 to −1 were calculated, in a supercell of 180 atoms whose images lie 11.6 Å apart. There, at one mean-value k-point, away from Γ, VASP relaxed eleven defect structures with PBEsol, and then, with r²SCAN, the best at each charge that the defect held. A relaxation stops, often at its first step in the second functional, once it is predicted to gain under 4 meV more in the first or 8 meV in the second, and that gain is counted. One that runs out of steps may have up to 50 meV left. The size correction (after Kumagai and Oba) uses a static permittivity of 8.5 to 8.8 by axis. Of two sites it is on the one that is lowest at a charge of +1, by 0.17 eV in PBEsol. Its other charges were started only there, and on another site its levels may differ.", "Only the nearest neighbours are listed, so longer bonds may be left out.", "The remaining notes are on the crystal's structure and ground state.", "The gap in r²SCAN is typically 20 to 30% too narrow, by our tests."], "caution": "Some of these results are doubtful; see the notes after them.", "values": {"host_band_gap_eV": 2.56, "stable_charges": [1, 0], "transition_levels": [{"charges": "+1/0", "above_valence_band_eV": 2.52, "below_conduction_band_eV": 0.05, "kind": "shallow donor"}]}, "structure": {"cell": {"a": 3.864, "c": 31.972}, "sites": [["Cd", "1a", 0, 0, 0], ["Cd", "1a", 0, 0, 0.2094], ["Zn", "1a", 0, 0, 0.4092], ["Zn", "1a", 0, 0, 0.6029], ["Zn", "1a", 0, 0, 0.7966], ["Zn", "1b", "1/3", "2/3", 0.1027], ["Zn", "1b", "1/3", "2/3", 0.3123], ["Zn", "1b", "1/3", "2/3", 0.506], ["Zn", "1b", "1/3", "2/3", 0.6998], ["Zn", "1b", "1/3", "2/3", 0.8932], ["S", "1a", 0, 0, 0.0791], ["S", "1a", 0, 0, 0.2885], ["S", "1a", 0, 0, 0.4822], ["S", "1a", 0, 0, 0.676], ["S", "1a", 0, 0, 0.8697], ["S", "1b", "1/3", "2/3", 0.1754], ["S", "1b", "1/3", "2/3", 0.3854], ["S", "1b", "1/3", "2/3", 0.5791], ["S", "1b", "1/3", "2/3", 0.7728], ["S", "1b", "1/3", "2/3", 0.9659]], "relaxed_in": "r²SCAN", "starting_structure": "a calculated one from the Materials Project"}, "ground_state": {"method": "r²SCAN", "program": "our DFT code", "energy_above_hull_meV_per_atom": 23, "magnetic_order": "none"}, "notes_on_the_results": {"notes": ["VASP then ran HSE06 on two of the defect's structures and on the perfect cell, with the atoms held. Those are the states that were stable in r²SCAN or might become so, and the hybrid hasn't tested any other charge. The valence-band top is the perfect cell's highest level, moved by r²SCAN's step from its k-point to the true top, and the gap of 2.6 eV is HSE06's by our DFT code.", "As the Fermi level rises through the gap, the defect's charge goes from +1 to 0. (+1/0) is shallow: no deeper state of its electron was found, and a hydrogen-like model with a calculated band mass of 0.25 free-electron masses binds it by roughly 0.046 eV. No negative state was found to be stable in the gap.", "Counting from the valence-band top, the study from r²SCAN's energies, in the same gap, has (+1/0) shallow, about 0.046 eV from the conduction-band bottom by a hydrogen-like model.", "At a charge of +1, it has 4 S at 2.60 to 2.71 Å, where Cd had 4 S at 2.48 to 2.53 Å.", "The 4f electrons of Pm are held in the core, so any band edge, level or trapping that they would bring is left out. At a charge of −1 the extra electrons spread widely from each of the search's usual starting structures that settled in PBEsol, whose conduction band lies too low. So four distorted starting structures were relaxed again at a k-point where that band lies 0.65 eV higher. None gave a settled structure with those electrons localised in the gap. A DX centre isn't ruled out.", "A shallow level's depth isn't the hybrid's own, since the model takes its mass and permittivity from the study in r²SCAN. HSE06 often makes so wide a gap too narrow, by a few tenths of an eV or, in the widest, by over 2 eV, so levels may lie further from one edge or both than is given, and one just inside the true gap may be missed."]}, "run_times": {"this_property": ["Our DFT code, r²SCAN single point (20 atoms, 36 k-points): 11 s on 4 vCPUs (Intel Xeon 6975P-C).", "Our DFT code, HSE06 single point (20 atoms, 36 k-points): 73 s on 16 vCPUs (AMD EPYC).", "Our DFT code, r²SCAN single point with band energies (20 atoms, 64 k-points, bands at 4 k-points): 19 s on 4 vCPUs (AMD EPYC).", "Our DFT code, r²SCAN DFPT Γ-point phonons, permittivity and Born charges with their ground state (20 atoms, 49 k-points, further k-points of its own for the field's response): 2.2 min on 16 vCPUs (AMD EPYC).", "pydefect, finite-size charge corrections, 11 runs: 3 to 4 s each on 4 vCPUs, summing to 35 s.", "Its runs, timed or not, include those on the perfect crystal, and the semilocal search for the defect's structures."]}}